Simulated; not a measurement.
{"formula": "NpSnBr6", "space_group": "C2/m", "property": "altermagnetism and spin splitting", "method": {"name": "r²SCAN+rVV10", "program": "dft", "known_error": "Its classing of a given order agreed with a second analysis for all 137 antiferromagnets in our tests, so it is as sure as the calculated order and structure."}, "notes": ["These values belong to the calculated collinear order, which may well not be the real one, and another order would have others.", "The values leave out spin–orbit coupling.", "The remaining notes are on the crystal's structure and ground state.", "A partly filled 5f shell has several states in r²SCAN, and a calculation can end in one that is up to 0.1 eV per atom above the lowest, with another gap and another ranking of the magnetic orders.", "The moments on neptunium are the spins alone, without the orbital moment, which opposes the spin and is usually as large or larger. The real moments on neptunium, and their order, may be quite different, or they may vanish.", "r²SCAN puts the filled 5f levels of neptunium too high and the empty ones too low, so the real gap may be much wider than r²SCAN's, as it was by 1.5 to 2 eV in our tests of three dioxides.", "r²SCAN+rVV10 can choose the wrong magnetic order, or give one to a crystal that really has none."], "structure": {"cell": {"a": 7.113, "b": 11.553, "c": 7.063, "beta": 106.47}, "sites": [["Np", "2a", 0, 0, 0], ["Sn", "2d", 0, 0.5, 0.5], ["Br", "4i", 0.2549, 0, 0.7709], ["Br", "8j", 0.2283, 0.1659, 0.2441]], "relaxed_in": "r²SCAN+rVV10", "starting_structure": "a calculated one from the Alexandria database"}, "values": {"is_altermagnet": false, "largest_spin_moment_within_a_sphere_μB": 3.0}, "ground_state": {"method": "r²SCAN+rVV10", "program": "dft", "energy_above_hull_meV_per_atom": 57, "magnetic_order": "antiferromagnetic"}, "notes_on_the_results": {"notes": ["In the calculated order, spins are opposed in half of the Np–Np pairs at 6.78 Å and in none at 7.06 Å. The real crystal's pattern can be another.", "It isn't an altermagnet, since a translation takes one spin's atoms to the other's, which makes the two spins' bands the same at every k-point. None of the orders that were searched is one."]}}